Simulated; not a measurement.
{"formula": "Cu6SnWSe8", "space_group": "F-43m", "property": "lattice thermal conductivity", "of": {"temperature_K": 600}, "method": {"name": "the phonons' Boltzmann equation with three-phonon, four-phonon and isotope scattering, and wave-like tunnelling between branches, on forces from r²SCAN", "program": "The DFT code, phono3py 4.13 and FourPhonon 1.3, with our own scripts for the force constants", "known_error": "In our test of r²SCAN near 300 K on 7 crystals with such strongly damped phonons, it was typically a factor of 1.4 from the measured value, and mostly too low."}, "notes": ["The crystal is taken as perfectly ordered, and any mixing of its elements on one kind of site, as in a solid solution, would usually lower the conductivity, and greatly if their masses differ widely.", "The conductivity is a mean over directions, for the perfect lattice as it is at 0 K, whether or not that survives to this temperature.", "The force constants were fitted to the forces in 54 randomly displaced supercells, with Born charges found by perturbation theory with r²SCAN.", "The strongest bonds set the cubic forces' share, which says little of a loosely held atom.", "The carriers' medians are weighted by the heat that each mode carries, and that of the free path needn't be the product of the other two. These medians follow whichever modes still carry the heat, so more scattering can raise them.", "Branches are counted from the lowest at each wavevector.", "The phonons' mesh has 343 wavevectors, and a listed mode's share of the heat is that of all its equivalent wavevectors together. The modes nearest Γ also stand for the longer waves that the mesh misses, so their shares, and those of the lowest frequencies, depend on the mesh. The four-phonon rates are sampled at random, so the lifetime and share of a mode that is scattered mostly that way can be far off.", "Tunnelling between branches is in the conductivity, and is left out of the shares of the heat and of the medians.", "The grains' walls are taken to scatter every phonon.", "An element's sites are numbered in the order in which the structure lists them.", "Wavevectors q are in the reciprocal axes of the conventional cell.", "The values leave out spin–orbit coupling.", "The remaining notes are on the crystal's structure and ground state.", "r²SCAN puts Cu's and Ag's filled d levels too high, so such a compound's gap is typically 0.6 to 1.1 eV too narrow, and can close."], "caution": "Some of these results are doubtful; see the notes after them.", "structure": {"cell": {"a": 11.293}, "sites": [["Cu", "24f", 0.2468, 0, 0], ["Sn", "4c", 0.25, 0.25, 0.25], ["W", "4a", 0, 0, 0], ["Se", "16e", 0.3816, 0.3816, 0.3816], ["Se", "16e", 0.8775, 0.8775, 0.8775]], "relaxed_in": "r²SCAN", "starting_structure": "a calculated one from the Open Quantum Materials Database"}, "values": {"conductivity_W_per_m_K": 2.6, "isotopically_pure_conductivity_W_per_m_K": 2.7, "conductivity_in_100_nm_grains_W_per_m_K": 1.4, "frequency_below_which_heat_is_carried_in_100_nm_grains_cm-1": {"50%": 30, "90%": 67}, "percent_of_heat_by_the_lowest_three_branches_in_100_nm_grains": 84, "lattice_thermal_diffusivity_mm2_per_s": 1.5, "isochoric_heat_capacity_MJ_per_m3_K": 1.82, "heat_carriers": {"median_free_path_nm": 94, "median_speed_km_per_s": 1.6, "median_lifetime_ps": 48, "percent_of_heat_capacity_that_carries_half_the_heat": 0.48}, "frequency_below_which_heat_is_carried_cm-1": {"50%": 26, "90%": 45}, "percent_of_heat_by_frequency_cm-1": {"0 to 20": 28, "20 to 30": 42, "30 to 40": 15, "40 to 50": 8, "50 to 60": 1, "60 to 70": 2, "over 70": 5}, "percent_of_heat_by_branch": {"1": 35, "2": 31, "3": 25, "4": 1, "5": 0, "6": 1, "7 to 48": 6}, "modes_that_carry_the_most_heat": [{"branch": 3, "at": "q = (1/7, 1/7, 1/7)", "equivalent_wavevectors": 8, "frequency_cm-1": 28, "speed_km_per_s": 3.5, "lifetime_ps": 48, "percent_of_heat": 12.0}, {"branch": 3, "at": "q = (2/7, 0, 0)", "equivalent_wavevectors": 6, "frequency_cm-1": 29, "speed_km_per_s": 3.1, "lifetime_ps": 58, "percent_of_heat": 7.9}, {"branch": 2, "at": "q = (1/7, 1/7, 1/7)", "equivalent_wavevectors": 8, "frequency_cm-1": 13, "speed_km_per_s": 1.6, "lifetime_ps": 140, "percent_of_heat": 7.7}, {"branch": 1, "at": "q = (1/7, 1/7, 1/7)", "equivalent_wavevectors": 8, "frequency_cm-1": 13, "speed_km_per_s": 1.6, "lifetime_ps": 140, "percent_of_heat": 7.7}, {"branch": 1, "at": "q = (3/7, 1/7, 1/7)", "equivalent_wavevectors": 24, "frequency_cm-1": 26, "speed_km_per_s": 1.9, "lifetime_ps": 52, "percent_of_heat": 7.5}, {"branch": 1, "at": "q = (2/7, 2/7, 0)", "equivalent_wavevectors": 12, "frequency_cm-1": 19, "speed_km_per_s": 1.5, "lifetime_ps": 98, "percent_of_heat": 5.2}, {"branch": 2, "at": "q = (3/7, 1/7, 1/7)", "equivalent_wavevectors": 24, "frequency_cm-1": 26, "speed_km_per_s": 1.6, "lifetime_ps": 48, "percent_of_heat": 4.8}, {"branch": 2, "at": "q = (2/7, 2/7, 0)", "equivalent_wavevectors": 12, "frequency_cm-1": 25, "speed_km_per_s": 1.9, "lifetime_ps": 45, "percent_of_heat": 3.9}], "heat_capacity_weighted_anharmonic_linewidth_percent_of_frequency": 6.2, "that_linewidth_without_four_phonon_scattering_percent": 3.7, "cubic_forces_at_classical_thermal_displacements_percent_of_harmonic": 29, "four_phonon_percent_of_heat_carrying_phonons_scattering": 22, "tunnelling_percent_of_conductivity": 7}, "ground_state": {"method": "r²SCAN", "program": "dft", "energy_above_hull_meV_per_atom": 0, "magnetic_order": "none"}, "notes_on_the_results": {"notes": ["The conductivity would be 27% higher without four-phonon scattering, and unchanged in the relaxation-time approximation.", "Our own correction for the longest sound waves, which phono3py's mesh samples poorly, gives 19% of the conductivity.", "Tunnelling isn't calculated again for the mean values without four-phonon scattering, with one isotope of each element and in grains, but is held at 0.19 W/(m K).", "By the fitted force constants, the lowest optical mode at Γ is 45 cm⁻¹, with 55% of its kinetic energy on Cu and 45% on Se (23% on Se1 and 22% on Se2); and the lowest mode of the waves that double the cell, at L, is 31 cm⁻¹, moving the atoms mostly across the wavevector, with 46% of its kinetic energy on Se (29% on Se2 and 17% on Se1), 32% on Cu and 17% on W. Under 40 cm⁻¹ the fit can be off by tens of cm⁻¹, and can hide a weak instability.", "At 600 K its phonons are strongly damped. Heat then also shifts their frequencies, which is left out, and can change the value by a third or more.", "A separate calculation of its harmonic spectrum, by frozen waves, found no imaginary mode at its own wavevectors.", "The remaining notes are on the crystal's structure and ground state.", "The ground state's band edges weren't searched for again with spin–orbit coupling, so its gap with that may be too wide."]}, "run_times": {"this_property": ["Drawing of randomly displaced supercells: 2 s on 4 vCPUs (AMD EPYC).", "r²SCAN single point, 58 runs: from 31 s (48 atoms, 18 k-points) to 2.8 min (80 atoms, 3×3×3 k-mesh) on 16 vCPUs (AMD EPYC), summing to 66 min.", "r²SCAN DFPT permittivity and Born charges with their ground state (16 atoms, 5×5×5 k-mesh, further k-points of its own for the field's response): 83 s on 16 vCPUs (AMD EPYC).", "phono3py and FourPhonon, phonon Boltzmann transport with three-phonon scattering and randomly sampled four-phonon processes, after a fit of force constants to given forces (16 atoms, 343 three-phonon q-points): 53 s on 16 vCPUs (AMD EPYC).", "Together these used 18 vCPU-hours."]}}